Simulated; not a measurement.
{"title": "Cl• breaking the Si–Si dimer bond of (*Si)₂(*SiCl)SiCl, on Si(100)-(2×1), with one Cl on each dimer atom (doped with P)", "sort": "a radical's attack on a dimer bond", "process": "chemical etching, by neutral molecules or atoms in a vacuum, with no ions, light or solvent", "equation": "(*Si)₂(*SiCl)SiCl + Cl(g) → Si49–Cl81–Si52, with the radical bridging the two atoms whose bond has parted", "notation": "A star marks an atom that is bound to the rest of the solid, a dot a dangling bond, and (g) one molecule or atom in the gas.", "surface": "Si(100)-(2×1), with one Cl on each dimer atom. P took the place of one Si atom below the surface, two bonds from the reacting atom. The cell is neutral.", "molecules": ["Cl, chlorine atom"], "series": [{"series": "A radical breaks one of a surface atom's bonds (the etchant: Cl; the surface: Si(100)-(2×1), with one Cl on each dimer atom; the site: 1; the atom's end groups: Cl; the atom's bonds to the solid: 3; the atom that the radical attacks: the reacting one; the dopant: P; the kind of bond: one to the solid)", "what_changes": "the bond", "here": "to *SiCl (a dimer bond)"}, {"series": "A radical breaks one of a surface atom's bonds (the etchant: Cl; the surface: Si(100)-(2×1), with one Cl on each dimer atom; the site: 1; the bond: to *SiCl (a dimer bond); the atom's end groups: Cl; the atom's bonds to the solid: 3; the atom that the radical attacks: the reacting one)", "what_changes": "the dopant", "here": "P"}, {"series": "A radical breaks one of a surface atom's bonds (the etchant: X; the surface: Si(100)-(2×1), with one X on each dimer atom; the site: 1; the bond: to *SiX (a dimer bond); the atom's end groups: X; the atom's bonds to the solid: 3; the atom that the radical attacks: the reacting one; the dopant: P)", "what_changes": "the halogen X", "here": "Cl"}], "method": {"slab": "The slab was cut from the bulk crystal, with 7 atomic layers and an H-capped back. The lowest 2 layers and their H are held. For this record DFT relaxed all but the 32 held atoms of the slab's 80 (Si₅₅PH₁₆Cl₈), in a periodic cell of 10.87 by 10.87 Å at 90° (1.18 nm²) that is 27.5 Å high.", "dft": "Plane-wave PAW DFT, with a cutoff of 510 eV (around which the plane waves fade out), a 2×2 mesh of k-points shifted from Γ by 0.5 and 0.5 of a step, Gaussian smearing of 0.01 eV and a dipole correction. Each gas is one molecule in a box, at the same cutoff. Structures were converged on r²SCAN+rVV10's own forces, to 0.03 eV/Å unless a doubt says otherwise, by our optimiser, in which a learned potential only chooses the next point. Each energy is then a single point with a search for lower electronic states, magnetic ones included. The values in HSE06-D3(BJ), rev-vdW-DF2 and RPBE are such single points on r²SCAN+rVV10's structures, and not those methods' own minima or saddles. RPBE has no dispersion term, so can put a state that dispersion binds, as it does a large adsorbed molecule, far too high.", "search": "Paths were searched with the potential PET-MAD (PET-MAD-S 1.6, learned from r²SCAN without spin), with D3(BJ) added. From 1 choice of reacting atoms it relaxed 80 poses with the bonds half made, tried to climb from 2 of them to saddles, and drove the bonds from 26 other starts, and found 0 paths. One of the lowest paths was then tried in DFT. A path, or another reaction altogether, may exist. Beside those counts, a second search from 22 new starts, with another learned potential, offered DFT one further path. Paths that begin after some other reaction were refused. That was so for 26 of the first search's tries, so another reaction may come first. Products with no other broken bond were also sought from every side of the bond. In a further try DFT led the etchant to the bond along 5 open lines, which PET-MAD had helped to choose. On a line, one of the etchant's atoms was held near points 0.2 Å apart while the rest relaxed roughly, and was then let go. Saddles were sought freely from the humps of any line that ended as asked. Of 5 starts, none gave the step's new bonds with no other change, and 5 took the etchant to another atom or bond. DFT then repeated 3 refused starts, from this try or the earlier searches, with the same step at any atom that is equivalent by symmetry now counting. That gave no whole path that could be used.", "zero_point_terms": "They are harmonic, from the vibrations of 10 atoms at and around the reacting bonds, with all the others held.", "warnings": "The optimiser's points go through the program's interface for dynamics, which can warn of a trajectory's energy whenever the search jumps to an unrelated structure. A real change of electronic state at a given structure shows against its single point, and is then listed as a doubt."}, "known_errors": ["For five abstractions of H from silanes and germane by H or Br atoms in the gas, whose measured activation energies are 0.03 to 0.22 eV, r²SCAN+rVV10 and HSE06-D3(BJ) gave no barrier, and CCSD(T) on r²SCAN+rVV10's paths was 67% too low, so all missed our mark. The highest step of one atom's removal didn't predict the measured activation energies of eight whole etches of Si and SiO₂, and missed our mark. Three of those, all by halogens or their atoms, had a stage for which no path to a stable product was found, and the other five were off by 0.8 eV on average (about 80%).", "In a random 44 steps with a whole barrier, a harder search from another seed moved that by a mean 0.04 eV (3%), and lowered no highest saddle by over 0.05 eV, but in two it found only a barrier 0.3 or 0.5 eV (5 or 48%) higher. Of eight with a partial or stray path, it lowered one by 1.05 eV (75% of those barriers' mean). Of 11 with no barrier, it gave a saddle in one. ", "Energies are electronic ones, extrapolated to no smearing, with no zero-point, thermal or entropy terms and no spin–orbit coupling. They hold for this slab and coverage, and the slab's size wasn't varied for this case.", "So the lack of a path doesn't show that this step is hard.", "One dopant atom in so small a slab is very heavy doping (about 2% of its Si atoms), with no depletion layer. Where its carrier leaves the band for the reacting site, the k-mesh is coarse: in the DFT code a finer one lowered two such barriers on B-doped Si by 0.09 eV (6%)."], "doubts": ["Semilocal DFT spreads an unpaired electron too widely, which usually lowers a radical's barriers, and can remove them.", "Spin–orbit coupling is left out. It lowers a free halogen atom more than a bound one, so energies from the gas are too low, slightly for Cl and most for I.", "Some of these results are doubtful; see the notes after them."], "reacting_bonds": {"mechanism_searched": "The radical binds to the reacting Si atom, and the bond parts. An attack on the bond's other atom is another step.", "where_the_product's_search_began": "directly", "bonds_to_form": ["Si49–Cl81"], "bonds_to_break": ["Si49–Si52"]}, "outcome": "No path for this step was found, so the barrier is unknown. The search ended thus: “The etchant had already reacted where the path began.” The product is the lowest that a separate search with the potential found, relaxed by DFT.", "values": [{"quantity": "barrier", "definition": "No path was found.", "eV": null}, {"quantity": "reaction energy", "definition": "The energy of the surface after the step less that of the reactants apart. It's negative where the step releases energy.", "eV": {"r²SCAN+rVV10": -1.29, "HSE06-D3(BJ)": -1.17, "rev-vdW-DF2": -1.33, "RPBE": -0.4}, "agreement": "The slab's 3 methods with dispersion agree on the sign, and span 0.16 eV, or 12% of r²SCAN+rVV10's value. RPBE, without dispersion, has the same sign as r²SCAN+rVV10.", "zero_point_term_to_add_eV": {"r²SCAN+rVV10": 0.04}}], "notes": ["HSE06-D3(BJ)'s values are less sure, since the program warned of the surface after the step (gap may close)."], "states": {"about": "All of these are r²SCAN+rVV10's, unless a key names another method. An atom's number is its place in the cell, and a bonded neighbour is any atom within about 1.3 times the sum of the covalent radii, which at a saddle can be a mere contact. Energies count from the surface before the step, with any arriving gas far away. Bader's charges are left out where their basins were doubtful, and on a slab with covalent bonds between like atoms, where their signs can mislead. Löwdin's are on another scale, and are too positive by the electrons that their orbitals miss, as their mean shows. Atoms' moments are Hirshfeld's. A slab's gap and edges are those of the whole thin slab at its k-points, surface states and underside included, so they aren't the material's own. Those points omit Γ, so they can overstate even the slab's gap, and serve only to compare states. The dipole is the whole cell's, and is positive where its positive end is on top.", "in_order": [{"state": "the surface before the step", "is": "a minimum", "lengths_Å": {"Si49–Si52": 2.39}, "bonded_neighbours_Å": {"Si49": "Cl73 2.06, Si48 2.33, Si41 2.36, Si52 2.39", "Si52": "Cl76 2.06, Si43 2.33, Si44 2.35, Si49 2.39"}, "loewdin_charges_e": {"Si49": 0.36, "Si52": 0.36, "mean of all atoms": 0.05}, "gap_eV": {"r²SCAN+rVV10": 0.0, "HSE06-D3(BJ)": 0.0}, "dipole_e_Å": -0.71}, {"state": "the arriving gas", "is": "an atom of Cl", "bonded_neighbours_Å": {"Cl81": "none"}, "loewdin_charges_e": {"Cl81": 0.01, "mean of all atoms": 0.01}, "moments_muB": {"molecule": 1.0, "Cl81": 1.0}}, {"state": "the surface after the step", "is": "a minimum", "energy_eV": -1.29, "lengths_Å": {"Si49–Cl81": 2.25, "Si49–Si52": 3.55}, "bonded_neighbours_Å": {"Si49": "Cl73 2.03, Cl81 2.25, Si48 2.30, Si41 2.32", "Si52": "Cl76 2.03, Cl81 2.24, Si43 2.30, Si44 2.32", "Cl81": "Si52 2.24, Si49 2.25"}, "loewdin_charges_e": {"Si49": 0.58, "Si52": 0.58, "Cl81": -0.03, "mean of all atoms": 0.05}, "gap_eV": {"r²SCAN+rVV10": 0.04, "HSE06-D3(BJ)": 0.14}, "band_edges_from_the_vacuum_eV": {"HSE06-D3(BJ)": {"highest_filled": -4.32, "lowest_empty": -4.17}}, "dipole_e_Å": -0.42, "other_bonds_since_the_reactants": "Si52–Cl81 formed"}]}, "structures": {"about": "Positions in Å of the reacting groups and the atoms that hold them, with the vacuum along +z. The minima and saddles are r²SCAN+rVV10's. The slab is periodic in its plane, so two bonded atoms may be printed a cell apart.", "the surface before the step": "Si41 4.17 6.70 13.64; Si43 4.00 1.41 13.69; Si44 6.70 4.17 13.64; Si48 1.41 4.00 13.69; Si49 3.22 4.91 14.84; Si52 4.91 3.22 14.84; Cl73 2.75 5.51 16.75; Cl76 5.52 2.75 16.75", "the surface after the step": "Si41 4.23 6.77 13.55; Si43 3.95 1.34 13.64; Si44 6.77 4.23 13.55; Si48 1.34 3.95 13.64; Si49 2.83 5.34 14.72; Si52 5.34 2.83 14.73; Cl73 1.97 6.43 16.21; Cl76 6.43 1.97 16.21; Cl81 4.08 4.07 16.10"}, "notes_on_the_results": {"doubts": ["One of the potential's lowest adsorbed complexes reacted as DFT relaxed it, by this step or another, so there may be a way with no barrier.", "The single point of the surface after the step has a force of 0.12 eV/Å, where the run that made its structure had 0.01."]}, "run_times": ["r²SCAN+rVV10 relaxation, with the learned potential PET-MAD choosing the steps, 8 runs (80 to 81 atoms): 146 to 1,892 s each on 16 vCPUs (AMD EPYC, Intel Xeon).", "r²SCAN+rVV10 single point, with a search for lower electronic states, 10 runs (80 to 81 atoms): 68 to 1,029 s each on 16 vCPUs (AMD EPYC, AMD EPYC 9755, Intel Xeon).", "search for the step's paths with the learned potential PET-MAD and D3(BJ), 2 runs (81 atoms): 392 to 2,120 s each on 16 vCPUs (AMD EPYC).", "starts for a second search with the learned potential PET-MAD and D3(BJ), 2 runs (81 atoms): 110 to 208 s each on 8 vCPUs (AMD EPYC).", "searches for saddles and their ends with a learned potential, and not DFT, 2 runs (81 atoms): 16 to 18 s each on one shared H100.", "single points on a second search's paths with the learned potential PET-MAD and D3(BJ), 2 runs (81 atoms): 45 to 49 s each on 4 vCPUs (AMD EPYC).", "r²SCAN+rVV10 relaxation of a molecule in the DFT code, with the learned potential PET-MAD choosing the steps (1 atoms): 75 s on 8 vCPUs (AMD EPYC).", "r²SCAN+rVV10 single point of a molecule in the DFT code, with a search for lower electronic states (1 atoms): 127 s on 8 vCPUs (AMD EPYC).", "r²SCAN+rVV10 search for saddles and their ends in the DFT code, with the learned potential PET-MAD choosing the steps, 2 runs (81 atoms): 1,150 to 1,888 s each on 16 vCPUs (AMD EPYC).", "search for the lowest product with the learned potential PET-MAD and D3(BJ) (81 atoms): 192 s on 16 vCPUs (AMD EPYC).", "rev-vdW-DF2 single point of a molecule in the DFT code, with a search for lower electronic states (1 atoms): 102 s on 8 vCPUs (AMD EPYC).", "RPBE single point of a molecule in the DFT code, with a search for lower electronic states (1 atoms): 35 s on 8 vCPUs (AMD EPYC).", "HSE06-D3(BJ) single point of a molecule in the DFT code, with a search for lower electronic states (1 atoms): 33 s on 8 vCPUs (AMD EPYC).", "rev-vdW-DF2 single point, with a search for lower electronic states, 4 runs (80 to 81 atoms): 68 to 202 s each on 16 vCPUs (AMD EPYC, Intel Xeon).", "RPBE single point, with a search for lower electronic states, 4 runs (80 to 81 atoms): 42 to 180 s each on 16 vCPUs (Intel Xeon).", "HSE06-D3(BJ) single point, with a search for lower electronic states, 2 runs (80 to 81 atoms): 316 to 584 s each on 16 vCPUs (Intel Xeon).", "r²SCAN+rVV10 force constants by finite differences in the DFT code, 4 runs (80 to 81 atoms): 486 to 1,420 s each on 16 vCPUs (AMD EPYC 9755).", "r²SCAN+rVV10 force constants by finite differences in the DFT code (1 atoms): 80 s on 8 vCPUs (AMD EPYC).", "HSE06-D3(BJ) single point, with a search for lower electronic states, 2 runs (80 to 81 atoms): 14 to 15 s each on one H100.", "search for open lines to the bond with the learned potential PET-MAD and D3(BJ) (81 atoms): 464 s on 16 vCPUs (Intel Xeon).", "r²SCAN+rVV10 search for a direct attack in the DFT code, with the learned potential PET-MAD choosing the steps, 8 runs (81 atoms): 779 to 3,111 s each on 16 vCPUs (AMD EPYC, Intel Xeon).", "search for an intact product with the learned potential PET-MAD and D3(BJ) (81 atoms): 304 s on 16 vCPUs (AMD EPYC)."]}